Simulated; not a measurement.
{"series": "Core levels of the products of the adsorption of the hydrides of group 16 on hydroxylated monoclinic ZrO₂(-111), with 4.5 bridging OH per nm²", "what_changes": "the element", "about": "These values are gathered from the members' own records, and the series may have further members that aren't given here. A pair of members is compared in the methods that have both. The methods disagree on it if two put it in opposite orders, each by more than any stated margin, and it's otherwise too close to tell if one is within that margin. Signs are counted likewise. A percentage is null where the mean size is within the margin. Agreement between methods doesn't show that they're right.", "quantities": [{"quantity": "shift of the named atom's line from the free molecule's, in eV", "methods_and_checks": ["Plane-wave PAW DFT in VASP 6.6.1, as the difference of total energies with and without a core hole, corrected on a surface for the hole's periodic images. Each functional takes the same structure, which r²SCAN+rVV10 in our DFT code relaxed, mostly from a learned potential's proposal. Each element's binding energies are tied to one measured line, so the functionals' agreement on their size shows little, and it's their changes between members that test them. The runs have a frozen core, and on our test molecules r²SCAN's 2p shifts of Al, Si, P and S were on average 6 to 7% larger than all-electron PySCF's, by up to 0.6 eV, and some metals' were off by as large a share or more. A small shift whose initial- and final-state parts nearly cancel can be off by a larger one. A member with unlike atoms of an element gives the sort that its note names. Unless the quantity names an element, that atom can be of another element from one member to the next, as the one that binds comes first. Outside metals each face has its own zero, its vacuum level, so a change of binding energy between faces includes that of their potentials, and spectra wouldn't show it as it stands. Members can differ in their site and coverage, and their own records have the known errors."], "members": [{"member": "H2S", "note": "2p3/2 of S in SH, bonded to H, and to 2 Zr of the surface; counted from free H2S's S bonded to 2 H; its sort is unchecked against measurements", "r²SCAN": -3.73, "HSE06": -3.69, "PBEsol": -3.64}, {"member": "H2Se", "note": "3d5/2 of Se in HSe, bonded to H, and to Zr of the surface; counted from free H2Se's Se bonded to 2 H; its sort is unchecked against measurements", "r²SCAN": -3.63, "HSE06": -3.61, "PBEsol": -3.54}], "agreement": {"margin": 0.1, "all methods": {"on_each_member's_sign": {"agree": 2, "disagree": 0}, "on_each_pair's_order": {"agree": 0, "disagree": 0, "too_close_to_tell": 1}}, "HSE06 against r²SCAN": {"on_each_member's_sign": {"agree": 2, "disagree": 0}, "on_each_pair's_order": {"agree": 0, "disagree": 0, "too_close_to_tell": 1}, "mean_difference": 0.03, "mean_absolute_difference_as_percent_of_the_mean_size": 0.8, "mean_absolute_difference_in_changes_between_members_as_percent_of_their_mean_size": 20.0}, "PBEsol against r²SCAN": {"on_each_member's_sign": {"agree": 2, "disagree": 0}, "on_each_pair's_order": {"agree": 0, "disagree": 0, "too_close_to_tell": 1}, "mean_difference": 0.09, "mean_absolute_difference_as_percent_of_the_mean_size": 2.4, "mean_absolute_difference_in_changes_between_members_as_percent_of_their_mean_size": 0.0}}}, {"quantity": "shift from the substrate's own line, of a surface atom that the species has changed, in eV", "methods_and_checks": ["Plane-wave PAW DFT in VASP 6.6.1, as the difference of total energies with and without a core hole, corrected on a surface for the hole's periodic images. Each functional takes the same structure, which r²SCAN+rVV10 in our DFT code relaxed, mostly from a learned potential's proposal. Each element's binding energies are tied to one measured line, so the functionals' agreement on their size shows little, and it's their changes between members that test them. The runs have a frozen core, and on our test molecules r²SCAN's 2p shifts of Al, Si, P and S were on average 6 to 7% larger than all-electron PySCF's, by up to 0.6 eV, and some metals' were off by as large a share or more. A small shift whose initial- and final-state parts nearly cancel can be off by a larger one. A member with unlike atoms of an element gives the sort that its note names. Unless the quantity names an element, that atom can be of another element from one member to the next, as the one that binds comes first. Outside metals each face has its own zero, its vacuum level, so a change of binding energy between faces includes that of their potentials, and spectra wouldn't show it as it stands. Members can differ in their site and coverage, and their own records have the known errors."], "members": [{"member": "H2S", "note": "3d5/2 of surface Zr bonded to 6 O, and to S of the species; its sort is unchecked against measurements", "r²SCAN": -0.02, "HSE06": -0.02, "PBEsol": -0.01}, {"member": "H2Se", "note": "3d5/2 of surface Zr bonded to 6 O, and to Se of the species; its sort is unchecked against measurements", "r²SCAN": -0.12, "HSE06": -0.13, "PBEsol": -0.11}], "agreement": {"margin": 0.1, "all methods": {"on_each_member's_sign": {"agree": 1, "disagree": 0, "too_close_to_tell": 1}, "on_each_pair's_order": {"agree": 0, "disagree": 0, "too_close_to_tell": 1}}, "HSE06 against r²SCAN": {"on_each_member's_sign": {"agree": 1, "disagree": 0, "too_close_to_tell": 1}, "on_each_pair's_order": {"agree": 0, "disagree": 0, "too_close_to_tell": 1}, "mean_difference": -0.005, "mean_absolute_difference_as_percent_of_the_mean_size": null, "mean_absolute_difference_in_changes_between_members_as_percent_of_their_mean_size": null}, "PBEsol against r²SCAN": {"on_each_member's_sign": {"agree": 1, "disagree": 0, "too_close_to_tell": 1}, "on_each_pair's_order": {"agree": 0, "disagree": 0, "too_close_to_tell": 1}, "mean_difference": 0.01, "mean_absolute_difference_as_percent_of_the_mean_size": null, "mean_absolute_difference_in_changes_between_members_as_percent_of_their_mean_size": null}}}]}